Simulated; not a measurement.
{"formula": "SrNb8O14", "space_group": "Pbam", "property": "refractive index and optical absorption", "method": {"name": "r²SCAN by independent particles, moved to HSE06's gap, without excitons, local fields, phonons or spin–orbit coupling", "program": "dft", "known_error": "In our tests on 54 crystals with direct gaps over 1.2 eV, it missed the refractive index measured below the gap by 3% on average, while Abbe numbers were about a quarter too high, and absorption near the edge was often only half the measured."}, "caution": "Some of these results are doubtful; see the notes after them.", "structure": {"cell": {"a": 9.253, "b": 10.282, "c": 5.949}, "sites": [["Sr", "2a", 0, 0, 0], ["Nb", "4g", 0.1196, 0.335, 0], ["Nb", "4h", 0.1169, 0.8371, 0.5], ["Nb", "8i", 0.1253, 0.5767, 0.2313], ["O", "2b", 0, 0, 0.5], ["O", "2d", 0, 0.5, 0.5], ["O", "4g", 0.2365, 0.1513, 0], ["O", "4h", 0.2331, 0.6802, 0.5], ["O", "8i", 0.0056, 0.7536, 0.2467], ["O", "8i", 0.2393, 0.9135, 0.2467]], "relaxed_in": "r²SCAN", "starting_structure": "a measured one from the Crystallography Open Database"}, "values": {"refractive_index_at_long_wavelengths": 3.24, "electronic_permittivity": 10.5, "refractive_index_at_589_nm": 3.14, "refractive_index_at_589_nm_by_polarisation": {"along a": 3.2, "along b": 3.08, "along c": 3.35}, "birefringence_at_long_wavelengths": 0.39, "birefringence_at_589_nm": 0.27, "abbe_number": null, "onset_of_direct_absorption_at_1_per_μm_eV": 0.94, "onset_above_band_gap_eV": 0.02, "onset_of_direct_absorption_at_10_per_μm_eV": 1.62, "direct_absorption_at_589_nm_per_μm": 31, "efficiency_of_an_ideal_solar_cell_0.5_μm_thick_by_direct_absorption_percent": 29.7}, "ground_state": {"method": "r²SCAN", "program": "dft", "energy_above_hull_meV_per_atom": 0, "magnetic_order": "none"}, "notes_on_the_results": {"notes": ["Every transition is moved up by 0.49 eV, which makes the least direct gap 0.92 eV, as in HSE06. That is also its band gap.", "The transition across r²SCAN's least direct gap, at Γ, is forbidden or nearly so: its Kane energy 2|p|²/m is under 0.01 eV. The first transition at that point whose mean Kane energy is 1 eV or more lies 0.95 eV higher.", "The polarisations' onsets lie close together: their spread, from where one reaches 1 per μm to where all do, is 0.01 eV.", "Up to 8 eV, the mean ε₂, smoothed, has peaks of 9.5 at 2.0 eV, 7.2 at 3.4 eV and 10 at 5.2 eV.", "Light of 589 nm lies above the direct gap, so the index there is the real part of a complex one, which we haven't tested and which can change fast with the wavelength. The mean index doesn't rise from 656 nm to 486, where it is 3.88 and 2.86, so it has no Abbe number.", "Sunlight (AM1.5G) offers 52.0 mA/cm² above the band gap of 0.92 eV, of which a film 500 nm thick on a mirror, with no reflection at its front, absorbs 50.9. With only the radiative loss of a perfect absorber with that gap, a film's efficiency would be 29.7%. That is as uncertain as the absorption near the edge.", "The shift exceeds the gap that it corrects, so the strength of the absorption near the edge is uncertain.", "The onsets share the error of HSE06's gap. In our tests on 27 semiconductors to which it gave under 1 eV, HSE06 missed the measured gap by 0.2 eV on average.", "The remaining notes are on the crystal's structure and ground state.", "In r²SCAN, a gap as narrow as this crystal's is often half the real one, or less."]}, "run_times": {"this_property": ["HSE06 single point with band energies (46 atoms, 45 k-points, bands at 2 k-points): 7.3 min on 32 vCPUs (Intel Xeon).", "HSE06 single point (46 atoms, 45 k-points): 5.0 min on 32 vCPUs (Intel Xeon).", "r²SCAN single point with independent-particle optics, 2 runs (46 atoms, 60 k-points): 29 s (1 k-point for the optics, 142 empty bands) and 16 min (217 empty bands) on 16 vCPUs (AMD EPYC).", "Together these used 11 vCPU-hours."]}}